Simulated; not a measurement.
{"material": "amorphous Si₀.₈Sm₀.₂O₁.₉ on GaN", "family": "amorphous insulators on GaN and silicon carbide", "design": {"channel": "GaN", "host": "Si", "guest": "Sm", "share": 0.2, "nitrogen": 0}, "what": "one periodic stack of amorphous Si₀.₈Sm₀.₂O₁.₉ and GaN(0001), with two interfaces", "formula": "Ga120Sm8H18N120O85Si32", "method": "Quenched from the melt with the learned potential PET-MAD, and partly relaxed in r²SCAN (our DFT code) with the channel's inner planes held. The barriers use this stack's line-up, HSE06 edges for the channel, and dielectric-dependent PBE0 edges for the vibrating glass. The channel is two mirrored halves, whose backs are capped with hydrogen and face each other across a gap.", "check_against_measurements": {"summary": "Barriers for holes were compared with 18 photoemission values from three groups, mostly of simple oxides on GaN. A change of insulator within one group's values was 0.63 eV off, against 1.03 eV for predicting no change, but among the metal oxides alone it was hardly better than predicting no change. Barriers for electrons failed the same check (1.6 eV off, no better than no change), and oxynitrides, the interface's own dipole and the other properties are unchecked.", "properties": {"barrier for holes": {"bar": "missed, with an error in a change of 0.63 eV, where 0.5 was allowed and predicting no change gives 1.03", "least_change_taken_as_resolved": "0.65 eV"}}, "failed": {"barrier for electrons": "an error in a change of 1.63 eV, against a bar of 0.50 and 1.60 for predicting no change"}}, "known_limit": "Against 12 measured cases on GaN and SiC, ten of this method's conduction edges were within about 0.8 eV, as often high as low. MgO's was about 3 eV too low, and that of an oxide of Al and Ti 1.5 eV too high. So a change in the barrier for electrons between insulators was no better than predicting none. Where our DFT code holds a lanthanide's 4f shell in the core, it uses pslibrary's PAW files with an added f projector. That projector was set by agreement with VASP, so a repeat in VASP isn't wholly independent.", "caveats": ["The learned potential treated Sm as Y. DFT has Sm with its 4f shell in the core, so the edges leave out any 4f levels.", "By our own rule, a cell is partly crystallised if its cations' strongest Bragg peak is over half a perfect crystal's. Glassy ones have 0.15 to 0.4 of it, and some lie between.", "The hybrid's gaps of these glasses can miss those of real films by about 2 eV either way. Silica's is 9.9 eV against a measured 8.9 (Afanas'ev and Stesmans, 2000), and MgO's barriers on GaN are 2.3 eV for holes and 0.1 for electrons, against a measured 1.2 and 2.8 (Supardan and colleagues, 2019)."], "against_photoemission": "This very pair wasn't compared. In the check's SiO₂ on GaN, the barrier for holes is within 0.1 eV of the median of 2 series of measurements (whose values span 1.2 eV). This design may miss by another amount.", "quench_ps": 13.8, "partly_crystallised": false, "strongest_bragg_peak_of_the_cations": 0.21, "barriers_ev": {"electrons": 3.343, "holes": 1.694}, "r2scan_gap_at_one_k_point_ev": 2.085, "largest_force_left_ev_angstrom": 0.075, "structure_from_learned_potential": {"lattice_angstrom": [[9.567, 5.524, 0.0], [-9.567, 5.524, 0.0], [0.0, 0.0, 46.674]], "sites_fractional": [["Ga", 0.0066, 0.5103, 0.6012], ["Ga", 0.1716, 0.8439, 0.6003], ["Ga", 0.0, 0.9996, 0.5995], ["Ga", 0.1682, 0.3355, 0.6058], ["Ga", 0.3259, 0.6581, 0.6033], ["Ga", 0.3381, 0.1737, 0.6009], ["Ga", 0.5116, 0.5083, 0.603], ["Ga", 0.6717, 0.8382, 0.6], ["Ga", 0.4927, 0.9944, 0.6005], ["Ga", 0.6674, 0.3381, 0.6007], ["Ga", 0.8378, 0.6712, 0.5977], ["Ga", 0.8322, 0.1688, 0.5983], ["N", 0.1706, 0.6746, 0.5877], ["N", 0.3341, 0.007, 0.5862], ["N", 0.1689, 0.1707, 0.5882], ["N", 0.3375, 0.4973, 0.5896], ["N", 0.4968, 0.8268, 0.5885], ["N", 0.5027, 0.3404, 0.5868], ["N", 0.6719, 0.6707, 0.586], ["N", 0.8346, 0.0032, 0.5853], ["N", 0.6617, 0.1659, 0.5881], ["N", 0.8383, 0.5026, 0.5876], ["N", 0.0022, 0.8366, 0.5856], ["N", 0.0054, 0.3421, 0.5889], ["Ga", 0.1678, 0.668, 0.5457], ["Ga", 0.3332, 0.0013, 0.5451], ["Ga", 0.1675, 0.168, 0.5462], ["Ga", 0.3339, 0.4988, 0.547], ["Ga", 0.4992, 0.8315, 0.5461], ["Ga", 0.4998, 0.3346, 0.5456], ["Ga", 0.6663, 0.6665, 0.5449], ["Ga", 0.8335, 0.9996, 0.5446], ["Ga", 0.6653, 0.1663, 0.5457], ["Ga", 0.8341, 0.4999, 0.5452], ["Ga", 0.0006, 0.8344, 0.5445], ["Ga", 0.0025, 0.3352, 0.5462], ["N", 0.0, 0.5, 0.5318], ["N", 0.1667, 0.8333, 0.5318], ["N", 0.0, 0.0, 0.5318], ["N", 0.1667, 0.3333, 0.5318], ["N", 0.3333, 0.6667, 0.5318], ["N", 0.3333, 0.1667, 0.5318], ["N", 0.5, 0.5, 0.5318], ["N", 0.6667, 0.8333, 0.5318], ["N", 0.5, 0.0, 0.5318], ["N", 0.6667, 0.3333, 0.5318], ["N", 0.8333, 0.6667, 0.5318], ["N", 0.8333, 0.1667, 0.5318], ["Ga", 0.0, 0.5, 0.4898], ["Ga", 0.1667, 0.8333, 0.4898], ["Ga", 0.0, 0.0, 0.4898], ["Ga", 0.1667, 0.3333, 0.4898], ["Ga", 0.3333, 0.6667, 0.4898], ["Ga", 0.3333, 0.1667, 0.4898], ["Ga", 0.5, 0.5, 0.4898], ["Ga", 0.6667, 0.8333, 0.4898], ["Ga", 0.5, 0.0, 0.4898], ["Ga", 0.6667, 0.3333, 0.4898], ["Ga", 0.8333, 0.6667, 0.4898], ["Ga", 0.8333, 0.1667, 0.4898], ["N", 0.1667, 0.6667, 0.4761], ["N", 0.3333, 1.0, 0.4761], ["N", 0.1667, 0.1667, 0.4761], ["N", 0.3333, 0.5, 0.4761], ["N", 0.5, 0.8333, 0.4761], ["N", 0.5, 0.3333, 0.4761], ["N", 0.6667, 0.6667, 0.4761], ["N", 0.8333, 1.0, 0.4761], ["N", 0.6667, 0.1667, 0.4761], ["N", 0.8333, 0.5, 0.4761], ["N", 0.0, 0.8333, 0.4761], ["N", 1.0, 0.3333, 0.4761], ["Ga", 0.1667, 0.6667, 0.4342], ["Ga", 0.3333, 1.0, 0.4342], ["Ga", 0.1667, 0.1667, 0.4342], ["Ga", 0.3333, 0.5, 0.4342], ["Ga", 0.5, 0.8333, 0.4342], ["Ga", 0.5, 0.3333, 0.4342], ["Ga", 0.6667, 0.6667, 0.4342], ["Ga", 0.8333, 1.0, 0.4342], ["Ga", 0.6667, 0.1667, 0.4342], ["Ga", 0.8333, 0.5, 0.4342], ["Ga", 0.0, 0.8333, 0.4342], ["Ga", 1.0, 0.3333, 0.4342], ["N", 0.0, 0.5, 0.4205], ["N", 0.1667, 0.8333, 0.4205], ["N", 0.0, 0.0, 0.4205], ["N", 0.1667, 0.3333, 0.4205], ["N", 0.3333, 0.6667, 0.4205], ["N", 0.3333, 0.1667, 0.4205], ["N", 0.5, 0.5, 0.4205], ["N", 0.6667, 0.8333, 0.4205], ["N", 0.5, 0.0, 0.4205], ["N", 0.6667, 0.3333, 0.4205], ["N", 0.8333, 0.6667, 0.4205], ["N", 0.8333, 0.1667, 0.4205], ["Ga", 0.0, 0.5, 0.3786], ["Ga", 0.1667, 0.8333, 0.3786], ["Ga", 0.0, 0.0, 0.3786], ["Ga", 0.1667, 0.3333, 0.3786], ["Ga", 0.3333, 0.6667, 0.3786], ["Ga", 0.3333, 0.1667, 0.3786], ["Ga", 0.5, 0.5, 0.3786], ["Ga", 0.6667, 0.8333, 0.3786], ["Ga", 0.5, 0.0, 0.3786], ["Ga", 0.6667, 0.3333, 0.3786], ["Ga", 0.8333, 0.6667, 0.3786], ["Ga", 0.8333, 0.1667, 0.3786], ["N", 0.1667, 0.6667, 0.3648], ["N", 0.3333, 1.0, 0.3648], ["N", 0.1667, 0.1667, 0.3648], ["N", 0.3333, 0.5, 0.3648], ["N", 0.5, 0.8333, 0.3648], ["N", 0.5, 0.3333, 0.3648], ["N", 0.6667, 0.6667, 0.3648], ["N", 0.8333, 1.0, 0.3648], ["N", 0.6667, 0.1667, 0.3648], ["N", 0.8333, 0.5, 0.3648], ["N", 0.0, 0.8333, 0.3648], ["N", 1.0, 0.3333, 0.3648], ["H", 0.3333, 1.0, 0.343], ["H", 0.1667, 0.1667, 0.343], ["H", 0.3333, 0.5, 0.343], ["H", 0.5, 0.8333, 0.343], ["H", 0.6667, 0.6667, 0.343], ["H", 0.6667, 0.1667, 0.343], ["H", 0.8333, 0.5, 0.343], ["H", 0.0, 0.8333, 0.343], ["H", 1.0, 0.3333, 0.343], ["Ga", 0.0039, 0.4953, 0.001], ["Ga", 0.1714, 0.8299, 0.0019], ["Ga", 0.9988, 0.0009, 0.0016], ["Ga", 0.1728, 0.3302, 0.0001], ["Ga", 0.3377, 0.665, 0.0025], ["Ga", 0.3315, 0.1558, 0.9988], ["Ga", 0.5118, 0.4932, 0.0028], ["Ga", 0.6646, 0.8318, 0.9955], ["Ga", 0.5039, 0.998, 0.0005], ["Ga", 0.6643, 0.3366, 0.9999], ["Ga", 0.8442, 0.6689, 0.0013], ["Ga", 0.8293, 0.172, 0.9984], ["N", 0.1668, 0.6602, 0.0146], ["N", 0.3374, 0.997, 0.0148], ["N", 0.1707, 0.1651, 0.0137], ["N", 0.3429, 0.498, 0.0138], ["N", 0.5036, 0.8287, 0.0142], ["N", 0.4923, 0.3215, 0.0151], ["N", 0.6726, 0.6687, 0.0121], ["N", 0.8255, 0.9998, 0.0119], ["N", 0.6649, 0.1708, 0.0141], ["N", 0.8383, 0.4968, 0.0139], ["N", 0.0061, 0.8367, 0.0144], ["N", 0.0043, 0.3295, 0.0135], ["Ga", 0.1663, 0.6658, 0.0563], ["Ga", 0.3347, 0.0006, 0.0559], ["Ga", 0.1682, 0.1669, 0.0555], ["Ga", 0.3343, 0.4993, 0.0559], ["Ga", 0.5015, 0.8333, 0.0556], ["Ga", 0.4985, 0.3306, 0.0564], ["Ga", 0.6675, 0.6684, 0.0552], ["Ga", 0.8308, 0.9999, 0.0546], ["Ga", 0.6664, 0.1674, 0.0554], ["Ga", 0.8337, 0.4987, 0.0558], ["Ga", 0.0012, 0.8342, 0.056], ["Ga", 0.0002, 0.3321, 0.0554], ["N", 0.0, 0.5, 0.0694], ["N", 0.1667, 0.8333, 0.0694], ["N", 0.0, 0.0, 0.0694], ["N", 0.1667, 0.3333, 0.0694], ["N", 0.3333, 0.6667, 0.0694], ["N", 0.3333, 0.1667, 0.0694], ["N", 0.5, 0.5, 0.0694], ["N", 0.6667, 0.8333, 0.0694], ["N", 0.5, 0.0, 0.0694], ["N", 0.6667, 0.3333, 0.0694], ["N", 0.8333, 0.6667, 0.0694], ["N", 0.8333, 0.1667, 0.0694], ["Ga", 0.0, 0.5, 0.1113], ["Ga", 0.1667, 0.8333, 0.1113], ["Ga", 0.0, 0.0, 0.1113], ["Ga", 0.1667, 0.3333, 0.1113], ["Ga", 0.3333, 0.6667, 0.1113], ["Ga", 0.3333, 0.1667, 0.1113], ["Ga", 0.5, 0.5, 0.1113], ["Ga", 0.6667, 0.8333, 0.1113], ["Ga", 0.5, 0.0, 0.1113], ["Ga", 0.6667, 0.3333, 0.1113], ["Ga", 0.8333, 0.6667, 0.1113], ["Ga", 0.8333, 0.1667, 0.1113], ["N", 0.1667, 0.6667, 0.125], ["N", 0.3333, 1.0, 0.125], ["N", 0.1667, 0.1667, 0.125], ["N", 0.3333, 0.5, 0.125], ["N", 0.5, 0.8333, 0.125], ["N", 0.5, 0.3333, 0.125], ["N", 0.6667, 0.6667, 0.125], ["N", 0.8333, 1.0, 0.125], ["N", 0.6667, 0.1667, 0.125], ["N", 0.8333, 0.5, 0.125], ["N", 0.0, 0.8333, 0.125], ["N", 1.0, 0.3333, 0.125], ["Ga", 0.1667, 0.6667, 0.1669], ["Ga", 0.3333, 1.0, 0.1669], ["Ga", 0.1667, 0.1667, 0.1669], ["Ga", 0.3333, 0.5, 0.1669], ["Ga", 0.5, 0.8333, 0.1669], ["Ga", 0.5, 0.3333, 0.1669], ["Ga", 0.6667, 0.6667, 0.1669], ["Ga", 0.8333, 1.0, 0.1669], ["Ga", 0.6667, 0.1667, 0.1669], ["Ga", 0.8333, 0.5, 0.1669], ["Ga", 0.0, 0.8333, 0.1669], ["Ga", 1.0, 0.3333, 0.1669], ["N", 0.0, 0.5, 0.1806], ["N", 0.1667, 0.8333, 0.1806], ["N", 0.0, 0.0, 0.1806], ["N", 0.1667, 0.3333, 0.1806], ["N", 0.3333, 0.6667, 0.1806], ["N", 0.3333, 0.1667, 0.1806], ["N", 0.5, 0.5, 0.1806], ["N", 0.6667, 0.8333, 0.1806], ["N", 0.5, 0.0, 0.1806], ["N", 0.6667, 0.3333, 0.1806], ["N", 0.8333, 0.6667, 0.1806], ["N", 0.8333, 0.1667, 0.1806], ["Ga", 0.0, 0.5, 0.2226], ["Ga", 0.1667, 0.8333, 0.2226], ["Ga", 0.0, 0.0, 0.2226], ["Ga", 0.1667, 0.3333, 0.2226], ["Ga", 0.3333, 0.6667, 0.2226], ["Ga", 0.3333, 0.1667, 0.2226], ["Ga", 0.5, 0.5, 0.2226], ["Ga", 0.6667, 0.8333, 0.2226], ["Ga", 0.5, 0.0, 0.2226], ["Ga", 0.6667, 0.3333, 0.2226], ["Ga", 0.8333, 0.6667, 0.2226], ["Ga", 0.8333, 0.1667, 0.2226], ["N", 0.1667, 0.6667, 0.2363], ["N", 0.3333, 1.0, 0.2363], ["N", 0.1667, 0.1667, 0.2363], ["N", 0.3333, 0.5, 0.2363], ["N", 0.5, 0.8333, 0.2363], ["N", 0.5, 0.3333, 0.2363], ["N", 0.6667, 0.6667, 0.2363], ["N", 0.8333, 1.0, 0.2363], ["N", 0.6667, 0.1667, 0.2363], ["N", 0.8333, 0.5, 0.2363], ["N", 0.0, 0.8333, 0.2363], ["N", 1.0, 0.3333, 0.2363], ["H", 0.3333, 1.0, 0.2581], ["H", 0.1667, 0.1667, 0.2581], ["H", 0.3333, 0.5, 0.2581], ["H", 0.5, 0.8333, 0.2581], ["H", 0.6667, 0.6667, 0.2581], ["H", 0.6667, 0.1667, 0.2581], ["H", 0.8333, 0.5, 0.2581], ["H", 0.0, 0.8333, 0.2581], ["H", 1.0, 0.3333, 0.2581], ["O", 0.8716, 0.1848, 0.859], ["O", 0.026, 0.3973, 0.6797], ["O", 0.2472, 0.248, 0.8269], ["O", 0.5818, 0.2182, 0.8199], ["O", 0.0244, 0.731, 0.6884], ["Si", 0.3184, 0.228, 0.7597], ["O", 0.7994, 0.666, 0.7874], ["O", 0.9299, 0.3046, 0.9118], ["O", 0.5344, 0.1069, 0.7284], ["Sm", 0.006, 0.8443, 0.8474], ["Si", 0.0183, 0.0112, 0.932], ["Si", 0.451, 0.9883, 0.6669], ["O", 0.5562, 0.8097, 0.7829], ["O", 0.0331, 0.3758, 0.7748], ["Si", 0.5813, 0.3433, 0.839], ["O", 0.9313, 0.1104, 0.6837], ["Sm", 0.8414, 0.9075, 0.7192], ["Si", 0.368, 0.0448, 0.7214], ["Si", 0.843, 0.071, 0.8347], ["O", 0.9833, 0.9998, 0.6389], ["O", 0.9398, 0.7543, 0.7377], ["Sm", 0.4583, 0.8397, 0.9326], ["O", 0.8083, 0.4436, 0.9306], ["O", 0.0921, 0.1533, 0.9146], ["O", 0.6801, 0.522, 0.7434], ["O", 0.9868, 0.6535, 0.8361], ["O", 0.44, 0.813, 0.8322], ["Si", 0.699, 0.1473, 0.7374], ["O", 0.6344, 0.7865, 0.897], ["Sm", 0.2208, 0.1795, 0.6834], ["O", 0.3774, 0.3935, 0.762], ["O", 0.7322, 0.7151, 0.6859], ["O", 0.1327, 0.2812, 0.7122], ["O", 0.6952, 0.0211, 0.8192], ["O", 0.1594, 0.159, 0.7722], ["Si", 0.0051, 0.7194, 0.6543], ["O", 0.1866, 0.052, 0.8682], ["O", 0.3706, 0.1944, 0.6404], ["O", 0.7024, 0.8333, 0.6384], ["O", 0.8107, 0.7169, 0.8706], ["O", 0.3699, 0.5624, 0.8107], ["O", 0.4765, 0.9876, 0.7897], ["Si", 0.7137, 0.7665, 0.9259], ["O", 0.5469, 0.4349, 0.8181], ["Sm", 0.2968, 0.1914, 0.906], ["Si", 0.7504, 0.5367, 0.9462], ["Si", 0.834, 0.6139, 0.7584], ["O", 0.9089, 0.5198, 0.7605], ["O", 0.3223, 0.1667, 0.7272], ["O", 0.6728, 0.9858, 0.7385], ["O", 0.0138, 0.5753, 0.6455], ["O", 0.6574, 0.3757, 0.6383], ["Si", 0.2731, 0.4682, 0.8889], ["O", 0.5714, 0.1511, 0.6646], ["O", 0.8389, 0.2267, 0.7168], ["O", 0.0295, 0.9314, 0.8063], ["Sm", 0.1946, 0.3612, 0.797], ["Si", 0.7144, 0.7813, 0.866], ["O", 0.3147, 0.043, 0.823], ["O", 0.7307, 0.4281, 0.8544], ["O", 0.042, 0.4861, 0.957], ["O", 0.829, 0.9359, 0.8519], ["Si", 0.5584, 0.8238, 0.7481], ["O", 0.642, 0.795, 0.9542], ["O", 0.3656, 0.4065, 0.9], ["O", 0.4805, 0.8811, 0.6852], ["Si", 0.544, 0.9106, 0.8073], ["Sm", 0.5572, 0.5341, 0.7083], ["Si", 0.0073, 0.0343, 0.787], ["Si", 0.9729, 0.3208, 0.8779], ["O", 0.8761, 0.6651, 0.9633], ["O", 0.4258, 0.6094, 0.6929], ["O", 0.6833, 0.6067, 0.9258], ["O", 0.3391, 0.0157, 0.6866], ["O", 0.2281, 0.5382, 0.9152], ["O", 0.9029, 0.9814, 0.7606], ["O", 0.4102, 0.923, 0.6354], ["Si", 0.9614, 0.1272, 0.649], ["O", 0.4807, 0.3309, 0.6846], ["O", 0.2194, 0.8337, 0.9645], ["O", 0.8508, 0.69, 0.6403], ["O", 0.9644, 0.1272, 0.81], ["O", 0.6276, 0.4311, 0.9688], ["O", 0.3475, 0.6019, 0.8675], ["Si", 0.8946, 0.3854, 0.7782], ["O", 0.1308, 0.3518, 0.8734], ["O", 0.0627, 0.971, 0.7046], ["O", 0.3664, 0.9663, 0.9189], ["O", 0.1244, 0.2608, 0.6443], ["Si", 0.9884, 0.2659, 0.7011], ["O", 0.406, 0.7653, 0.7336], ["Si", 0.2009, 0.5049, 0.9489], ["O", 0.9685, 0.4525, 0.8656], ["Si", 0.8918, 0.3635, 0.9396], ["O", 0.228, 0.8966, 0.7319], ["O", 0.5935, 0.7043, 0.8417], ["O", 0.414, 0.175, 0.7749], ["Si", 0.2904, 0.1507, 0.8433], ["O", 0.2235, 0.5454, 0.6361], ["O", 0.8695, 0.4005, 0.8119], ["Si", 0.4485, 0.1079, 0.802], ["Si", 0.2641, 0.9642, 0.9436], ["O", 0.3297, 0.1214, 0.9591], ["O", 0.1285, 0.9522, 0.9272], ["O", 0.2005, 0.3708, 0.9616], ["Si", 0.1303, 0.5416, 0.6634], ["O", 0.5435, 0.9798, 0.9641], ["O", 0.9928, 0.0344, 0.9646], ["O", 0.8133, 0.2497, 0.964], ["O", 0.8713, 0.8858, 0.9202], ["Si", 0.0735, 0.8378, 0.7161], ["Si", 0.7042, 0.7012, 0.6519], ["Si", 0.3833, 0.7235, 0.6989], ["O", 0.1302, 0.8465, 0.6382], ["Si", 0.8891, 0.4915, 0.841], ["O", 0.4438, 0.2512, 0.861], ["Si", 0.5255, 0.2701, 0.6573], ["Si", 0.4291, 0.6618, 0.8381], ["O", 0.3245, 0.6509, 0.9625], ["Sm", 0.5778, 0.577, 0.7863], ["O", 0.5664, 0.5604, 0.6411], ["O", 0.6289, 0.7339, 0.7382], ["O", 0.224, 0.6628, 0.6865], ["O", 0.7496, 0.2419, 0.7659], ["O", 0.8446, 0.1564, 0.6366]]}, "structure_after_r2scan": {"lattice_angstrom": [[9.567, 5.524, 0.0], [-9.567, 5.524, 0.0], [0.0, 0.0, 46.674]], "sites_fractional": [["Ga", 0.0035, 0.509, 0.6011], ["Ga", 0.168, 0.8421, 0.6013], ["Ga", 0.9979, 0.9991, 0.6], ["Ga", 0.1632, 0.3335, 0.6047], ["Ga", 0.3225, 0.6575, 0.6037], ["Ga", 0.336, 0.1726, 0.6001], ["Ga", 0.5064, 0.5061, 0.6023], ["Ga", 0.6693, 0.8363, 0.6008], ["Ga", 0.4888, 0.992, 0.6006], ["Ga", 0.6645, 0.3371, 0.6007], ["Ga", 0.8338, 0.6699, 0.5982], ["Ga", 0.8274, 0.1672, 0.5977], ["N", 0.1676, 0.6739, 0.5878], ["N", 0.3303, 0.0043, 0.5862], ["N", 0.1662, 0.1693, 0.5879], ["N", 0.3329, 0.4966, 0.5893], ["N", 0.495, 0.8257, 0.5888], ["N", 0.5006, 0.3397, 0.5864], ["N", 0.6689, 0.6696, 0.5861], ["N", 0.8323, 0.0014, 0.5856], ["N", 0.6571, 0.1644, 0.5878], ["N", 0.8354, 0.5021, 0.5876], ["N", 0.9989, 0.8355, 0.5861], ["N", 0.0008, 0.3404, 0.5884], ["Ga", 0.1675, 0.6682, 0.5458], ["Ga", 0.3325, 0.0007, 0.5451], ["Ga", 0.1669, 0.1675, 0.5461], ["Ga", 0.3333, 0.499, 0.5468], ["Ga", 0.499, 0.8314, 0.5463], ["Ga", 0.4997, 0.3346, 0.5454], ["Ga", 0.6663, 0.6668, 0.545], ["Ga", 0.8331, 0.9991, 0.5448], ["Ga", 0.6643, 0.1661, 0.5456], ["Ga", 0.8338, 0.5, 0.5454], ["Ga", 0.0003, 0.8342, 0.5449], ["Ga", 0.0017, 0.3351, 0.546], ["N", 0.0, 0.5, 0.5318], ["N", 0.1667, 0.8333, 0.5318], ["N", 0.0, 0.0, 0.5318], ["N", 0.1667, 0.3333, 0.5318], ["N", 0.3333, 0.6667, 0.5318], ["N", 0.3333, 0.1667, 0.5318], ["N", 0.5, 0.5, 0.5318], ["N", 0.6667, 0.8333, 0.5318], ["N", 0.5, 0.0, 0.5318], ["N", 0.6667, 0.3333, 0.5318], ["N", 0.8333, 0.6667, 0.5318], ["N", 0.8333, 0.1667, 0.5318], ["Ga", 0.0, 0.5, 0.4898], ["Ga", 0.1667, 0.8333, 0.4898], ["Ga", 0.0, 0.0, 0.4898], ["Ga", 0.1667, 0.3333, 0.4898], ["Ga", 0.3333, 0.6667, 0.4898], ["Ga", 0.3333, 0.1667, 0.4898], ["Ga", 0.5, 0.5, 0.4898], ["Ga", 0.6667, 0.8333, 0.4898], ["Ga", 0.5, 0.0, 0.4898], ["Ga", 0.6667, 0.3333, 0.4898], ["Ga", 0.8333, 0.6667, 0.4898], ["Ga", 0.8333, 0.1667, 0.4898], ["N", 0.1667, 0.6667, 0.4761], ["N", 0.3333, 1.0, 0.4761], ["N", 0.1667, 0.1667, 0.4761], ["N", 0.3333, 0.5, 0.4761], ["N", 0.5, 0.8333, 0.4761], ["N", 0.5, 0.3333, 0.4761], ["N", 0.6667, 0.6667, 0.4761], ["N", 0.8333, 1.0, 0.4761], ["N", 0.6667, 0.1667, 0.4761], ["N", 0.8333, 0.5, 0.4761], ["N", 0.0, 0.8333, 0.4761], ["N", 1.0, 0.3333, 0.4761], ["Ga", 0.1667, 0.6667, 0.4342], ["Ga", 0.3333, 1.0, 0.4342], ["Ga", 0.1667, 0.1667, 0.4342], ["Ga", 0.3333, 0.5, 0.4342], ["Ga", 0.5, 0.8333, 0.4342], ["Ga", 0.5, 0.3333, 0.4342], ["Ga", 0.6667, 0.6667, 0.4342], ["Ga", 0.8333, 1.0, 0.4342], ["Ga", 0.6667, 0.1667, 0.4342], ["Ga", 0.8333, 0.5, 0.4342], ["Ga", 0.0, 0.8333, 0.4342], ["Ga", 1.0, 0.3333, 0.4342], ["N", 0.0, 0.5, 0.4205], ["N", 0.1667, 0.8333, 0.4205], ["N", 0.0, 0.0, 0.4205], ["N", 0.1667, 0.3333, 0.4205], ["N", 0.3333, 0.6667, 0.4205], ["N", 0.3333, 0.1667, 0.4205], ["N", 0.5, 0.5, 0.4205], ["N", 0.6667, 0.8333, 0.4205], ["N", 0.5, 0.0, 0.4205], ["N", 0.6667, 0.3333, 0.4205], ["N", 0.8333, 0.6667, 0.4205], ["N", 0.8333, 0.1667, 0.4205], ["Ga", 0.0, 0.5, 0.3786], ["Ga", 0.1667, 0.8333, 0.3786], ["Ga", 0.0, 0.0, 0.3786], ["Ga", 0.1667, 0.3333, 0.3786], ["Ga", 0.3333, 0.6667, 0.3786], ["Ga", 0.3333, 0.1667, 0.3786], ["Ga", 0.5, 0.5, 0.3786], ["Ga", 0.6667, 0.8333, 0.3786], ["Ga", 0.5, 0.0, 0.3786], ["Ga", 0.6667, 0.3333, 0.3786], ["Ga", 0.8333, 0.6667, 0.3786], ["Ga", 0.8333, 0.1667, 0.3786], ["N", 0.1667, 0.6667, 0.3648], ["N", 0.3333, 1.0, 0.3648], ["N", 0.1667, 0.1667, 0.3648], ["N", 0.3333, 0.5, 0.3648], ["N", 0.5, 0.8333, 0.3648], ["N", 0.5, 0.3333, 0.3648], ["N", 0.6667, 0.6667, 0.3648], ["N", 0.8333, 1.0, 0.3648], ["N", 0.6667, 0.1667, 0.3648], ["N", 0.8333, 0.5, 0.3648], ["N", 0.0, 0.8333, 0.3648], ["N", 1.0, 0.3333, 0.3648], ["H", 0.3333, 1.0, 0.343], ["H", 0.1667, 0.1667, 0.343], ["H", 0.3333, 0.5, 0.343], ["H", 0.5, 0.8333, 0.343], ["H", 0.6667, 0.6667, 0.343], ["H", 0.6667, 0.1667, 0.343], ["H", 0.8333, 0.5, 0.343], ["H", 0.0, 0.8333, 0.343], ["H", 1.0, 0.3333, 0.343], ["Ga", 0.0027, 0.4956, 0.0011], ["Ga", 0.1724, 0.8307, 0.0013], ["Ga", 0.9974, 0.0028, 0.0009], ["Ga", 0.1724, 0.3311, 1.0], ["Ga", 0.3377, 0.6645, 0.0025], ["Ga", 0.3312, 0.1568, 0.9995], ["Ga", 0.5135, 0.4933, 0.0017], ["Ga", 0.6639, 0.8316, 0.9956], ["Ga", 0.5038, 0.9988, 0.0002], ["Ga", 0.6655, 0.3364, 0.9994], ["Ga", 0.8438, 0.6705, 0.0012], ["Ga", 0.8282, 0.1731, 0.9987], ["N", 0.1669, 0.6611, 0.0144], ["N", 0.3371, 0.997, 0.0148], ["N", 0.1696, 0.1658, 0.0137], ["N", 0.344, 0.4979, 0.0135], ["N", 0.5031, 0.8293, 0.014], ["N", 0.4939, 0.322, 0.015], ["N", 0.6726, 0.6693, 0.0124], ["N", 0.8246, 0.0005, 0.0121], ["N", 0.6642, 0.1703, 0.0144], ["N", 0.8378, 0.4982, 0.0138], ["N", 0.0073, 0.839, 0.0138], ["N", 0.0041, 0.3304, 0.0135], ["Ga", 0.1663, 0.6661, 0.0561], ["Ga", 0.3347, 0.0004, 0.0558], ["Ga", 0.1678, 0.1669, 0.0554], ["Ga", 0.3347, 0.4993, 0.0556], ["Ga", 0.5016, 0.8336, 0.0554], ["Ga", 0.4987, 0.3309, 0.0562], ["Ga", 0.6673, 0.6684, 0.0551], ["Ga", 0.8305, 0.9999, 0.0545], ["Ga", 0.666, 0.1672, 0.0555], ["Ga", 0.8336, 0.499, 0.0557], ["Ga", 0.0015, 0.8347, 0.0557], ["Ga", 0.0001, 0.3322, 0.0554], ["N", 0.0, 0.5, 0.0694], ["N", 0.1667, 0.8333, 0.0694], ["N", 0.0, 0.0, 0.0694], ["N", 0.1667, 0.3333, 0.0694], ["N", 0.3333, 0.6667, 0.0694], ["N", 0.3333, 0.1667, 0.0694], ["N", 0.5, 0.5, 0.0694], ["N", 0.6667, 0.8333, 0.0694], ["N", 0.5, 0.0, 0.0694], ["N", 0.6667, 0.3333, 0.0694], ["N", 0.8333, 0.6667, 0.0694], ["N", 0.8333, 0.1667, 0.0694], ["Ga", 0.0, 0.5, 0.1113], ["Ga", 0.1667, 0.8333, 0.1113], ["Ga", 0.0, 0.0, 0.1113], ["Ga", 0.1667, 0.3333, 0.1113], ["Ga", 0.3333, 0.6667, 0.1113], ["Ga", 0.3333, 0.1667, 0.1113], ["Ga", 0.5, 0.5, 0.1113], ["Ga", 0.6667, 0.8333, 0.1113], ["Ga", 0.5, 0.0, 0.1113], ["Ga", 0.6667, 0.3333, 0.1113], ["Ga", 0.8333, 0.6667, 0.1113], ["Ga", 0.8333, 0.1667, 0.1113], ["N", 0.1667, 0.6667, 0.125], ["N", 0.3333, 1.0, 0.125], ["N", 0.1667, 0.1667, 0.125], ["N", 0.3333, 0.5, 0.125], ["N", 0.5, 0.8333, 0.125], ["N", 0.5, 0.3333, 0.125], ["N", 0.6667, 0.6667, 0.125], ["N", 0.8333, 1.0, 0.125], ["N", 0.6667, 0.1667, 0.125], ["N", 0.8333, 0.5, 0.125], ["N", 0.0, 0.8333, 0.125], ["N", 1.0, 0.3333, 0.125], ["Ga", 0.1667, 0.6667, 0.1669], ["Ga", 0.3333, 1.0, 0.1669], ["Ga", 0.1667, 0.1667, 0.1669], ["Ga", 0.3333, 0.5, 0.1669], ["Ga", 0.5, 0.8333, 0.1669], ["Ga", 0.5, 0.3333, 0.1669], ["Ga", 0.6667, 0.6667, 0.1669], ["Ga", 0.8333, 1.0, 0.1669], ["Ga", 0.6667, 0.1667, 0.1669], ["Ga", 0.8333, 0.5, 0.1669], ["Ga", 0.0, 0.8333, 0.1669], ["Ga", 1.0, 0.3333, 0.1669], ["N", 0.0, 0.5, 0.1806], ["N", 0.1667, 0.8333, 0.1806], ["N", 0.0, 0.0, 0.1806], ["N", 0.1667, 0.3333, 0.1806], ["N", 0.3333, 0.6667, 0.1806], ["N", 0.3333, 0.1667, 0.1806], ["N", 0.5, 0.5, 0.1806], ["N", 0.6667, 0.8333, 0.1806], ["N", 0.5, 0.0, 0.1806], ["N", 0.6667, 0.3333, 0.1806], ["N", 0.8333, 0.6667, 0.1806], ["N", 0.8333, 0.1667, 0.1806], ["Ga", 0.0, 0.5, 0.2226], ["Ga", 0.1667, 0.8333, 0.2226], ["Ga", 0.0, 0.0, 0.2226], ["Ga", 0.1667, 0.3333, 0.2226], ["Ga", 0.3333, 0.6667, 0.2226], ["Ga", 0.3333, 0.1667, 0.2226], ["Ga", 0.5, 0.5, 0.2226], ["Ga", 0.6667, 0.8333, 0.2226], ["Ga", 0.5, 0.0, 0.2226], ["Ga", 0.6667, 0.3333, 0.2226], ["Ga", 0.8333, 0.6667, 0.2226], ["Ga", 0.8333, 0.1667, 0.2226], ["N", 0.1667, 0.6667, 0.2363], ["N", 0.3333, 1.0, 0.2363], ["N", 0.1667, 0.1667, 0.2363], ["N", 0.3333, 0.5, 0.2363], ["N", 0.5, 0.8333, 0.2363], ["N", 0.5, 0.3333, 0.2363], ["N", 0.6667, 0.6667, 0.2363], ["N", 0.8333, 1.0, 0.2363], ["N", 0.6667, 0.1667, 0.2363], ["N", 0.8333, 0.5, 0.2363], ["N", 0.0, 0.8333, 0.2363], ["N", 1.0, 0.3333, 0.2363], ["H", 0.3333, 1.0, 0.2581], ["H", 0.1667, 0.1667, 0.2581], ["H", 0.3333, 0.5, 0.2581], ["H", 0.5, 0.8333, 0.2581], ["H", 0.6667, 0.6667, 0.2581], ["H", 0.6667, 0.1667, 0.2581], ["H", 0.8333, 0.5, 0.2581], ["H", 0.0, 0.8333, 0.2581], ["H", 1.0, 0.3333, 0.2581], ["O", 0.8634, 0.1773, 0.8604], ["O", 0.0165, 0.3974, 0.6799], ["O", 0.2295, 0.2417, 0.8264], ["O", 0.5659, 0.223, 0.8176], ["O", 0.0076, 0.723, 0.6892], ["Si", 0.3012, 0.2303, 0.7579], ["O", 0.7966, 0.6766, 0.7906], ["O", 0.9213, 0.3001, 0.9133], ["O", 0.52, 0.1093, 0.7275], ["Sm", 0.9916, 0.8337, 0.8445], ["Si", 0.0094, 0.0152, 0.9318], ["Si", 0.4401, 0.9833, 0.6668], ["O", 0.5431, 0.8155, 0.7833], ["O", 0.01, 0.3643, 0.7707], ["Si", 0.5638, 0.3434, 0.8378], ["O", 0.9227, 0.1134, 0.683], ["Sm", 0.8222, 0.9049, 0.7171], ["Si", 0.3535, 0.0436, 0.7205], ["Si", 0.8293, 0.0693, 0.8345], ["O", 0.9815, 0.0048, 0.6396], ["O", 0.9328, 0.7537, 0.7395], ["Sm", 0.4457, 0.8421, 0.931], ["O", 0.8051, 0.4493, 0.9303], ["O", 0.0838, 0.1557, 0.9139], ["O", 0.6744, 0.5313, 0.7467], ["O", 0.9775, 0.6379, 0.8343], ["O", 0.4263, 0.8232, 0.8322], ["Si", 0.6835, 0.1477, 0.7366], ["O", 0.6252, 0.7874, 0.897], ["Sm", 0.2038, 0.1679, 0.6804], ["O", 0.3694, 0.3977, 0.7588], ["O", 0.7124, 0.6975, 0.6867], ["O", 0.1217, 0.2788, 0.7122], ["O", 0.6812, 0.0279, 0.8198], ["O", 0.1433, 0.1657, 0.7704], ["Si", 0.9941, 0.7139, 0.655], ["O", 0.1721, 0.0466, 0.8676], ["O", 0.3662, 0.1909, 0.6394], ["O", 0.6956, 0.8254, 0.6392], ["O", 0.7914, 0.7092, 0.8692], ["O", 0.35, 0.5705, 0.8113], ["O", 0.4642, 0.9922, 0.7883], ["Si", 0.7067, 0.7692, 0.9258], ["O", 0.5258, 0.4373, 0.8188], ["Sm", 0.296, 0.1969, 0.9052], ["Si", 0.7477, 0.5429, 0.9459], ["Si", 0.8281, 0.6209, 0.7615], ["O", 0.8968, 0.5223, 0.7644], ["O", 0.3058, 0.1639, 0.726], ["O", 0.6542, 0.986, 0.7384], ["O", 0.0045, 0.5721, 0.6455], ["O", 0.653, 0.3703, 0.6384], ["Si", 0.2634, 0.4765, 0.8884], ["O", 0.5625, 0.1449, 0.6647], ["O", 0.8255, 0.2238, 0.7163], ["O", 0.0264, 0.9376, 0.8034], ["Sm", 0.1733, 0.364, 0.7976], ["Si", 0.6988, 0.7781, 0.8655], ["O", 0.3015, 0.0394, 0.8224], ["O", 0.7151, 0.4249, 0.8524], ["O", 0.0376, 0.4889, 0.9573], ["O", 0.8118, 0.9298, 0.8503], ["Si", 0.5412, 0.8256, 0.7484], ["O", 0.6381, 0.7948, 0.9547], ["O", 0.3607, 0.4189, 0.8986], ["O", 0.4702, 0.8775, 0.6855], ["Si", 0.5312, 0.9186, 0.8071], ["Sm", 0.5291, 0.5153, 0.7117], ["Si", 0.994, 0.037, 0.7853], ["Si", 0.9607, 0.3157, 0.879], ["O", 0.8734, 0.6706, 0.963], ["O", 0.4095, 0.6062, 0.6931], ["O", 0.6793, 0.6102, 0.9253], ["O", 0.326, 0.0102, 0.6858], ["O", 0.217, 0.5409, 0.9155], ["O", 0.8851, 0.9812, 0.7598], ["O", 0.4016, 0.9187, 0.6353], ["Si", 0.9509, 0.1291, 0.6484], ["O", 0.4723, 0.3221, 0.6843], ["O", 0.2228, 0.8386, 0.9636], ["O", 0.8404, 0.684, 0.6408], ["O", 0.9482, 0.1247, 0.8093], ["O", 0.6261, 0.4383, 0.969], ["O", 0.3329, 0.615, 0.8682], ["Si", 0.8774, 0.3782, 0.7781], ["O", 0.1215, 0.3591, 0.8729], ["O", 0.0477, 0.9627, 0.704], ["O", 0.359, 0.9811, 0.9179], ["O", 0.1113, 0.2643, 0.643], ["Si", 0.9786, 0.2665, 0.7015], ["O", 0.3881, 0.7638, 0.734], ["Si", 0.1953, 0.506, 0.949], ["O", 0.9417, 0.4404, 0.8677], ["Si", 0.8864, 0.3683, 0.9401], ["O", 0.2165, 0.8957, 0.7317], ["O", 0.5744, 0.7066, 0.8416], ["O", 0.3922, 0.1746, 0.774], ["Si", 0.2731, 0.1445, 0.8425], ["O", 0.2175, 0.5476, 0.6365], ["O", 0.8622, 0.3806, 0.8129], ["Si", 0.4315, 0.1094, 0.8005], ["Si", 0.2576, 0.9706, 0.9437], ["O", 0.3231, 0.1245, 0.96], ["O", 0.117, 0.9528, 0.9289], ["O", 0.1949, 0.3715, 0.9614], ["Si", 0.1221, 0.5412, 0.6635], ["O", 0.5413, 0.9857, 0.9634], ["O", 0.9829, 0.0404, 0.9644], ["O", 0.8065, 0.2626, 0.9659], ["O", 0.8633, 0.8896, 0.9197], ["Si", 0.0599, 0.8325, 0.7166], ["Si", 0.6899, 0.6888, 0.6527], ["Si", 0.369, 0.7211, 0.6994], ["O", 0.1201, 0.842, 0.6391], ["Si", 0.8738, 0.4782, 0.8406], ["O", 0.4283, 0.2471, 0.8598], ["Si", 0.5194, 0.2654, 0.6571], ["Si", 0.412, 0.6709, 0.8383], ["O", 0.3202, 0.6504, 0.9627], ["Sm", 0.5686, 0.5917, 0.7872], ["O", 0.5538, 0.5511, 0.6405], ["O", 0.6097, 0.7338, 0.7389], ["O", 0.2111, 0.6638, 0.6867], ["O", 0.7297, 0.2432, 0.7649], ["O", 0.8287, 0.1494, 0.636]]}, "definitions": "The barrier for holes is the channel's valence edge less the insulator's, and that for electrons is the insulator's conduction edge less the channel's. By our own rule, the glass's valence edge passes over one filled level for every 20 anions, which in oxides usually puts it 0.2 to 0.7 eV under the highest, and with nitrogen can put it further. Its conduction edge passes over up to as many empty levels that are spread over fewer than ten atoms.", "run_times": ["r²SCAN and HSE06 on the channel's crystal in our DFT code (4 atoms): 11 s on 16 vCPUs (Intel Xeon).", "melt, quench and vibrations of the glass with PET-MAD, 6 runs (116 atoms): 2,537 to 2,732 s each on 4 vCPUs (AMD EPYC).", "r²SCAN relaxation of the glass in our DFT code, 6 runs (116 atoms): 136 to 487 s each on 16 vCPUs (AMD EPYC, Intel Xeon).", "levels of the glass in our DFT code, once with HSE06 and twice with dielectric-dependent PBE0, 6 runs (116 atoms): 236 to 790 s each on 16 vCPUs (AMD EPYC, Intel Xeon).", "melt and quench of the insulator on the channel with PET-MAD, 10 runs (293 atoms): 911 to 1,542 s each on 16 vCPUs (AMD EPYC, Intel Xeon).", "r²SCAN relaxation of the stack in our DFT code, 10 runs (383 atoms): 429 to 1,152 s each on 16 vCPUs (AMD EPYC, Intel Xeon)."]}